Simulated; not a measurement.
{"formula": "PdTeCl2", "space_group": "P-1", "property": "orbital make-up of the electronic states", "method": {"name": "r²SCAN+rVV10, with Löwdin's projections of the states", "program": "our DFT code", "known_error": "In our tests on 61 crystals, our DFT code and VASP agreed within 0.05 eV on a centre and 1 point on a share nine times in ten, but another choice of orbitals often changes a share by 10 to 60% of itself, and typically moves a centre by 0.1 eV, or by 0.3 for an early metal's d and 0.7 for a metal's p."}, "notes": ["Our DFT code projects the states on free atoms' orbitals, made orthogonal by Löwdin's method, and our own script averages over energy, so counts and shares are approximate.", "A shell's centre is the mean energy of the middle 80% of its filled states, over all its element's atoms, and its marks are the means around their 10% and 90% points. Its count includes its share of the bonds, so a formally empty shell has one too.", "Energies are from the valence-band top, and states are counted down to −12 eV, or −17 for Te 5s, Te 5p and Cl 3p. A shell may have gaps between its marks, so its centre is a mean and needn't be a level. Weight in a distant band can pull a mark far out, and the centre too.", "The shares of the highest filled and the lowest empty state are means over any states that are degenerate with them. Those within 0.3 eV can differ, since a flatter band nearby can outweigh that state.", "The rest of the states lies in shells that aren't named, such as most elements' outer s, or in no orbital, as between the atoms. Most metals' empty p shells aren't projected on, so their neighbours' counts and shares take in part of that weight.", "These states are calculated without spin–orbit coupling, which would split Te 5p.", "The remaining notes are on the crystal's structure and ground state.", "In our tests on compounds of Rh, Ir, Pd, Pt or Au with oxygen or a halogen, the gap in r²SCAN+rVV10 was typically 30 to 50% narrower than HSE06's, which may itself be too wide."], "caution": "The crystal's structure or ground state is in some doubt; see the notes after the results.", "structure": {"cell": {"a": 3.99, "b": 6.665, "c": 7.781, "alpha": 70.73, "beta": 84.05, "gamma": 85.05}, "sites": [["Pd", "2i", 0.23, 0.2607, 0.4913], ["Te", "2i", 0.3202, 0.9922, 0.3168], ["Cl", "2i", 0.1799, 0.482, 0.69], ["Cl", "2i", 0.3085, 0.7907, 0.9375]], "relaxed_in": "r²SCAN+rVV10", "starting_structure": "a calculated one, made by putting other elements into a structure from the Materials Project or the Crystallography Open Database and relaxing it with the learned potential PET-OMat"}, "values": {"filled_shells": {"Pd 4d": {"electrons_per_atom": 9.1, "centre_eV": -2.46, "lower_mark_eV": -4.6, "upper_mark_eV": -0.8}, "Te 5s": {"electrons_per_atom": 1.9, "centre_eV": -10.94, "lower_mark_eV": -13.2, "upper_mark_eV": -4.6}, "Te 5p": {"electrons_per_atom": 3.5, "centre_eV": -3.46, "lower_mark_eV": -6.3, "upper_mark_eV": -0.5}, "Cl 3p": {"electrons_per_atom": 5.4, "centre_eV": -2.77, "lower_mark_eV": -4.8, "upper_mark_eV": -0.9}}, "shares_within_0.3_eV_of_the_valence_band_top_percent": {"Cl 3p": 34, "Pd 4d": 33, "Te 5p": 25, "Te 5s": 5, "the rest": 4}, "shares_within_0.3_eV_of_the_conduction_band_bottom_percent": {"Te 5p": 43, "Pd 4d": 32, "Cl 3p": 20, "the rest": 5}, "shares_of_the_highest_filled_state_percent": {"Cl 3p": 34, "Te 5p": 30, "Pd 4d": 27, "Te 5s": 5, "the rest": 5}, "shares_of_the_lowest_empty_state_percent": {"Te 5p": 43, "Pd 4d": 34, "Cl 3p": 16, "the rest": 6}}, "ground_state": {"method": "r²SCAN+rVV10", "program": "our DFT code", "energy_above_hull_meV_per_atom": 4, "magnetic_order": "none"}, "notes_on_the_results": {"notes": ["The remaining notes are on the crystal's structure and ground state.", "Learned potentials relaxed some other structures of this formula and put them higher, and DFT didn't calculate them, so one may still be lower."]}, "run_times": {"this_property": ["Our DFT code, r²SCAN+rVV10 single point with density of states (8 atoms, 112 k-points, 1,008-point k-mesh for the density of states): 70 s on 16 vCPUs (Intel Xeon)."]}}